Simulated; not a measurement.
{"formula": "Ag2ZnIn2S5", "space_group": "Cm", "property": "refractive index and optical absorption", "method": {"name": "r²SCAN by independent particles, moved to HSE06's gap, without excitons, local fields, phonons or spin–orbit coupling", "program": "dft", "known_error": "In our tests on 54 crystals with direct gaps over 1.2 eV, it missed the refractive index measured below the gap by 3% on average, while Abbe numbers were about a quarter too high, and absorption near the edge was often only half the measured."}, "notes": ["The onsets share the error of HSE06's gap. In our tests on 80 compounds of Cu or Ag, HSE06 missed the measured gap by 0.35 eV on average, and was usually too narrow.", "The remaining notes are on the crystal's structure and ground state.", "r²SCAN puts Cu's and Ag's filled d levels too high, so such a compound's gap is typically 0.6 to 1.1 eV too narrow, and can close."], "caution": "Some of these results are doubtful; see the notes after them.", "values": {"refractive_index_at_long_wavelengths": 2.46, "electronic_permittivity": 6.03, "refractive_index_at_589_nm": 2.64, "refractive_index_at_589_nm_by_polarisation": {"along b": 2.49, "nearly perpendicular to the bc plane": 2.67, "at 5° from c": 2.76}, "birefringence_at_long_wavelengths": 0.061, "birefringence_at_589_nm": 0.269, "abbe_number": null, "onset_of_direct_absorption_at_1_per_μm_eV": 1.65, "onset_above_band_gap_eV": 0.41, "onset_of_direct_absorption_at_10_per_μm_eV": 3.02, "direct_absorption_at_589_nm_per_μm": 4.6, "efficiency_of_an_ideal_solar_cell_0.5_μm_thick_by_direct_absorption_percent": 26.0}, "structure": {"cell": {"a": 20.968, "b": 3.983, "c": 5.85, "beta": 106.11}, "sites": [["Ag", "2a", 0, 0, 0], ["Ag", "2a", 0.2121, 0, 0.2053], ["Zn", "2a", 0.4121, 0, 0.4126], ["In", "2a", 0.6036, 0, 0.6119], ["In", "2a", 0.8095, 0, 0.8001], ["S", "2a", 0.1068, 0, 0.8678], ["S", "2a", 0.3171, 0, 0.0668], ["S", "2a", 0.5037, 0, 0.2748], ["S", "2a", 0.7065, 0, 0.4745], ["S", "2a", 0.9033, 0, 0.6208]], "relaxed_in": "r²SCAN", "starting_structure": "a calculated one, made by putting other elements into a structure from the Materials Project or the Crystallography Open Database and relaxing it with the learned potential PET-OMat"}, "ground_state": {"method": "r²SCAN", "program": "dft", "energy_above_hull_meV_per_atom": 21, "magnetic_order": "none"}, "notes_on_the_results": {"notes": ["Every transition is moved up by 0.64 eV, which makes the least direct gap 1.25 eV, as in HSE06. That is also its band gap, to within 0.02 eV.", "The transition across r²SCAN's least direct gap, at Γ, is weak: its Kane energy 2|p|²/m is 0.76 eV, as a mean over polarisations. The first transition at that point whose mean Kane energy is 1 eV or more lies 0.44 eV higher.", "Direct absorption that is under 1 per μm, but can still matter in a thick piece, begins at the least direct gap of 1.25 eV.", "Some polarisation reaches 1 per μm at 1.27 eV, and at 1.84 eV all of them do, a spread of 0.57 eV.", "Up to 8 eV, the mean ε₂, smoothed, has a peak of 3.4 at 3.7 eV.", "Light of 589 nm lies above the direct gap, so the index there is the real part of a complex one, which we haven't tested and which can change fast with the wavelength. The mean index rises by 0.0025 from 656 to 486 nm, for an Abbe number of 648.1, which doesn't count, since the crystal absorbs at or near those wavelengths.", "Sunlight (AM1.5G) offers 38.0 mA/cm² above the band gap of 1.24 eV, of which a film 500 nm thick on a mirror, with no reflection at its front, absorbs 30.0. With only the radiative loss of a perfect absorber with that gap, a film's efficiency would be 26.0%. That is as uncertain as the absorption near the edge.", "The shift exceeds the gap that it corrects, so the strength of the absorption near the edge is uncertain."]}, "run_times": {"this_property": ["HSE06 single point (10 atoms, 100 k-points): 3.4 min on 16 vCPUs (Intel Xeon).", "r²SCAN single point with independent-particle optics, 2 runs (10 atoms, 162 k-points): 76 s (1 k-point for the optics, 16 empty bands) and 9.4 min (44 empty bands) on 4 vCPUs.", "Together these used 98 vCPU-minutes."]}}